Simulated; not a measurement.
{"formula": "Sr2PuBr6", "space_group": "C2/m", "property": "effective masses", "method": {"name": "r²SCAN+rVV10 without spin–orbit coupling or phonons, as the bare bands' conductivity masses, averaged over each edge's carriers at 300 K", "program": "The DFT code and BoltzTraP2 26.3.1"}, "notes": ["A carrier's mass is the harmonic mean over directions.", "The distance to the next band is the least at one k-point, among the states within 0.1 eV of the edge.", "A density-of-states mass is that of one band with both spins which would hold as many carriers.", "The moments are held in their order, which a real crystal may have lost at 300 K. Another order, even of nearly the same energy, can halve or double a heavy mass.", "Values are capped at 50 mₑ. A heavier mass is only rough, and the interpolation's noise can make it far too light.", "In reality an actinide's 5f bands are much changed by spin–orbit coupling and by correlation, which are left out, so the figures for any edge that is made of them are only a rough guide.", "Coordinates of k are in the reciprocal axes of the conventional cell.", "The remaining notes are on the crystal's structure and ground state.", "A partly filled 5f shell has several states in r²SCAN, and a calculation can end in one that is up to 0.1 eV per atom above the lowest, with another gap and another ranking of the magnetic orders. In our tests, r²SCAN put plutonium's dihalides, Pu₂Cl₅ and Pu₂Br₅ 50 to 150 meV per atom below mixtures of the metal and the trihalide. That is doubtful, since a study of the phase diagram of Pu and PuCl₃ found no lower chloride (Los Alamos report LADC-5728).", "r²SCAN puts the filled 5f levels of plutonium too high and the empty ones too low, so the real gap may be much wider than r²SCAN's, as it was by 1.5 to 2 eV in our tests of three dioxides.", "With spin–orbit coupling a gap in r²SCAN+rVV10 is usually too narrow, so it needn't be nearer the real one than the gap without.", "r²SCAN+rVV10 can choose the wrong magnetic order, or give one to a crystal that really has none."], "caution": "Some of these results are doubtful; see the notes after them.", "values": {"electron_mass_mₑ": 0.5, "electron_masses_by_direction_mₑ": {"along b": 0.2, "along a": 1.1, "normal to the ab plane": 34}, "electron_mass_within_layers_mₑ": 0.37, "electron_density_of_states_mass_mₑ": 0.75, "effective_density_of_conduction_states_at_300_K_per_cm3": 1.6e+19, "conduction_bottom_at": "zone-boundary point k = (1, 0, 0)", "distance_to_the_next_conduction_band_of_its_spin_eV": 0.46, "distance_to_the_conduction_bottom_of_the_other_spin_eV": 0.45, "hole_mass_mₑ": 5.1, "hole_masses_by_direction_mₑ": {"along b": 1.8, "along a": "over 50", "normal to the ab plane": "over 50"}, "hole_mass_within_layers_mₑ": 3.5, "hole_density_of_states_mass_mₑ": 5.4, "effective_density_of_valence_states_at_300_K_per_cm3": 3.2e+20, "valence_top_at": "zone-boundary point k = (0, 0, 0.5)", "distance_to_the_next_valence_band_of_its_spin_eV": 0.0, "distance_to_the_valence_top_of_the_other_spin_eV": "over 3"}, "structure": {"cell": {"a": 14.6, "b": 4.479, "c": 9.929, "beta": 95.83}, "sites": [["Sr", "4i", 0.3325, 0, 0.6697], ["Pu", "2a", 0, 0, 0], ["Br", "4i", 0.0256, 0, 0.305], ["Br", "4i", 0.309, 0, 0.3606], ["Br", "4i", 0.3606, 0, 0.9782]], "relaxed_in": "r²SCAN+rVV10", "starting_structure": "a calculated one from the Alexandria database"}, "ground_state": {"method": "r²SCAN+rVV10", "program": "dft", "energy_above_hull_meV_per_atom": 69, "magnetic_order": "ferromagnetic", "kind_of_order_is_decided_in_this_method": false}, "notes_on_the_results": {"notes": ["Spin–orbit coupling, which is left out, takes much of r²SCAN+rVV10's gap, so the real masses may be far from these, and even several times lighter.", "Holes, whose edge lies at the zone-boundary point k = (0, 0, 0.5): 1.75 mₑ along b, 56 along a and 550 normal to the ab plane, with a harmonic mean of 5.08. Within the layers the mass runs from 1.75 mₑ along b to 150 at 21° from [101], with a harmonic mean of 3.47, or 3.39 with the heavier counted as 50. Their density-of-states mass, that of one band with both spins which would hold as many carriers as all their valleys do, is 5.41 mₑ. At the edge's own wavevector, the next band of its spin lies 0.10 eV lower. Among the states within 0.1 eV of the edge, that vertical distance falls to zero. The other spin's edge lies about 4.34 eV lower.", "The gap of these bands, 0.21 eV, is well under HSE06's, 1.42, so a light band's mass is probably too light.", "The remaining notes are on the crystal's structure and ground state.", "The ground state's moments on plutonium are the spins alone, without the orbital moments that spin–orbit coupling brings. The real moments on plutonium, and their order, may be quite different, or they may vanish.", "The magnetic order is undecided, since the lowest states are too close to rank with confidence."], "on_the_method": {"known_error": "We have no test on magnets or on bands as narrow as its holes', whose masses depend strongly on the functional, and whose real carriers often hop as small polarons."}}, "run_times": {"this_property": ["r²SCAN+rVV10 single point with band energies, 6 runs (9 atoms, 150 k-points, spin-polarised): from 50 s (bands at 209 k-points) to 1.9 min (bands at 320 k-points) on 16 vCPUs, summing to 9.0 min.", "BoltzTraP2, band interpolation and Boltzmann transport (9 atoms, 8 bands, 716 irreducible k-points): 33 s on 4 vCPUs (AMD EPYC).", "Together these used 2.4 vCPU-hours."]}}